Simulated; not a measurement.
{"formula": "Y3BiSb2", "space_group": "Immm", "property": "Mössbauer parameters", "of": {"nucleus": "121Sb"}, "method": {"name": "r²SCAN+rVV10", "program": "dft", "known_error": "In our tests its isomer shifts missed 16 measured ones by 0.5 mm/s on average, and its quadrupole couplings missed 83 measured ones of various elements, three of them Sb's, by 10% in the median."}, "notes": ["The parameters are for atoms at rest. Velocities are for the γ ray of 37.13 keV. The coupling is eQVzz, for the ground level's tabulated quadrupole moment Q of −543 mb (Stone, IAEA, INDC(NDS)-0833, 2021).", "The isomer shift is against InSb, from the density at the nucleus by a straight line that is fitted to the measured shifts of 16 sites. In our tests that line put InSb itself at +0.47 mm/s, and not at zero. How well it ranks similar crystals hasn't been tested.", "Spin–orbit coupling is left out, which can move the gradients at and beside Bi and Sb. In our tests it moved some heavy elements' by next to nothing, and Bi's in Bi₂Se₃ by over half."], "caution": "Some of these results are doubtful; see the notes after them.", "structure": {"cell": {"a": 4.396, "b": 6.221, "c": 13.197}, "sites": [["Y", "2a", 0, 0, 0], ["Y", "4i", 0, 0, 0.3301], ["Bi", "2d", 0.5, 0, 0.5], ["Sb", "4j", 0.5, 0, 0.1657]], "relaxed_in": "r²SCAN+rVV10", "starting_structure": "a calculated one from the Alexandria database"}, "values": {"sites": {"Sb": {"isomer_shift_mm_per_s": 1.49, "quadrupole_coupling_mm_per_s": -0.24, "Vzz_1e21_V_per_m2": 0.56, "asymmetry": 0.41, "Vzz_axis": "along b (towards a neighbouring Y)"}}}, "ground_state": {"method": "r²SCAN+rVV10", "program": "dft", "energy_above_hull_meV_per_atom": 1, "magnetic_order": "none"}, "notes_on_the_results": {"notes": ["At Sb, a coarser mesh of k-points changes the quadrupole coupling by 0.03 mm/s.", "By Löwdin's projections, Sb's valence shell holds 1.53 s and 4.02 p electrons, of which the p orbital along the axis of Vzz holds 1.34 electrons, and the two across it 1.34 each on average. These counts move charge from anions to cations, so they compare only between sites with like neighbours, and to about 0.03 electron. In our tests an imbalance of under 0.2 electron followed the gradient poorly. In a few test crystals an s electron was worth about −19 mm/s of shift, and a p electron +1."]}, "run_times": {"this_property": ["r²SCAN+rVV10 single point with electric field gradients, 2 runs (6 atoms): 12 s (1,080 k-points) and 22 s (2,560 k-points) on 16 vCPUs (Intel Xeon).", "r²SCAN+rVV10 single point (6 atoms, 480 k-points): 15 s on 4 vCPUs (AMD EPYC).", "Together these used 10 vCPU-minutes."]}}